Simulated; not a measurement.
{"formula": "LaBiCu2O2S2", "space_group": "P4mm", "property": "Bader charges", "method": {"name": "r²SCAN, with Bader's analysis of the density", "program": "our DFT code", "known_error": "In our tests on over 100 crystals, our DFT code's and VASP's mean charges of an element differed by 0.01 e in the median, and by about 0.3 e at most, in perchlorates, where our DFT code's match a calculation with all the electrons."}, "notes": ["Sites are numbered by element in the order of the structure's list, and are given only where an element's atoms differ by 0.05 e or more.", "A Bader charge is not an oxidation state: in a salt it's usually smaller, and in an alloy it also counts how the atoms share the space.", "Our own script averages the atoms' charges, and gives any maximum of the density on a bond between two like atoms of a non-metal or metalloid to those atoms.", "The values leave out spin–orbit coupling.", "The remaining notes are on the crystal's structure and ground state.", "r²SCAN binds monovalent Cu in oxides too weakly against divalent Cu and the metal, by about 0.1 eV for each Cu atom in our test against measurement. So it makes Cu₂O unstable against CuO and Cu, though the real one is stable.", "The ground state's two gaps alone don't show whether spin–orbit coupling has inverted the bands.", "r²SCAN puts Cu's and Ag's filled d levels too high, so such a compound's gap is typically 0.6 to 1.1 eV too narrow, and can close.", "With spin–orbit coupling a gap in r²SCAN is usually too narrow, unless the bands are inverted, so it needn't be nearer the real one than the gap without."], "values": {"mean_charges_e": {"La": 2.03, "Bi": 1.86, "Cu": 0.45, "O": -1.29, "S": -1.1}, "charges_of_unlike_sites_e": {"S1": -1.03, "S2": -1.18}, "mean_basin_volumes_Å3": {"La": 18.6, "Bi": 18.9, "Cu": 12.5, "O": 12.5, "S": 22.3}}, "structure": {"cell": {"a": 3.924, "c": 8.579}, "sites": [["La", "1a", 0, 0, 0], ["Bi", "1b", 0.5, 0.5, 0.2965], ["Cu", "2c", 0.5, 0, 0.6567], ["O", "2c", 0.5, 0, 0.1614], ["S", "1a", 0, 0, 0.5071], ["S", "1b", 0.5, 0.5, 0.8286]], "relaxed_in": "r²SCAN", "starting_structure": "a calculated one from the Open Quantum Materials Database"}, "ground_state": {"method": "r²SCAN", "program": "our DFT code", "energy_above_hull_meV_per_atom": 2, "magnetic_order": "none"}, "run_times": {"this_property": ["Our DFT code, r²SCAN single point with Bader charges (8 atoms, 294 k-points): 18 s on 4 vCPUs (AMD EPYC)."]}}